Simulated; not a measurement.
{"formula": "Cr2Pd9Bi", "space_group": "P4/mmm", "property": "Bader charges", "method": {"name": "r²SCAN, with Bader's analysis of the density", "program": "our DFT code", "known_error": "In our tests on over 100 crystals, our DFT code's and VASP's mean charges of an element differed by 0.01 e in the median, and by about 0.3 e at most, in perchlorates, where our DFT code's match a calculation with all the electrons."}, "notes": ["Sites are numbered by element in the order of the structure's list, and are given only where an element's atoms differ by 0.05 e or more.", "A Bader charge is not an oxidation state: in a salt it's usually smaller, and in an alloy it also counts how the atoms share the space.", "Our own script averages the atoms' charges, and gives any maximum of the density on a bond between two like atoms of a non-metal or metalloid to those atoms.", "Electrons between the atoms, as in an electride, count as an atom's unless the density has a maximum there.", "The values leave out spin–orbit coupling.", "The remaining notes are on the crystal's structure and ground state.", "r²SCAN puts the magnetic metals Cr, Fe and Co too low in energy beside many of their compounds, so one that has been made can seem unstable, most of all where that element is among its competing phases.", "r²SCAN can give a metal moments that are too large, or that the real one lacks, and can choose the wrong order."], "structure": {"cell": {"a": 3.977, "c": 11.801}, "sites": [["Cr", "2g", 0, 0, 0.3429], ["Pd", "1c", 0.5, 0.5, 0], ["Pd", "2e", 0, 0.5, 0.5], ["Pd", "2h", 0.5, 0.5, 0.3386], ["Pd", "4i", 0, 0.5, 0.1786], ["Bi", "1a", 0, 0, 0]], "relaxed_in": "r²SCAN", "starting_structure": "a calculated one from the Alexandria database"}, "values": {"mean_charges_e": {"Cr": 1.01, "Pd": -0.3, "Bi": 0.7}, "charges_of_unlike_sites_e": {"Pd1": -0.25, "Pd2": -0.37, "Pd3": -0.31, "Pd4": -0.28}, "mean_basin_volumes_Å3": {"Cr": 10.9, "Pd": 16.3, "Bi": 18.1}}, "ground_state": {"method": "r²SCAN", "program": "our DFT code", "energy_above_hull_meV_per_atom": 10, "magnetic_order": "antiferromagnetic"}, "run_times": {"this_property": ["Our DFT code, r²SCAN single point with Bader charges (24 atoms, 243 k-points, spin-polarised): 67 s on 16 vCPUs (AMD EPYC)."]}}